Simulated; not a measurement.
{"formula": "C12H15ClO3", "space_group": "P2_1", "property": "electric field gradients and quadrupole couplings", "method": {"name": "r²SCAN+rVV10", "program": "dft", "known_error": "In our tests on 74 crystals, 83 quadrupole couplings of various elements lay typically 10% from the measured ones, and within 25% four times in five, though small ones can be far off."}, "notes": ["The gradients are for atoms at rest. Vzz is the tensor's principal value of largest size. A coupling is the size of eQVzz/h, for the isotope's tabulated quadrupole moment Q (Stone, IAEA, INDC(NDS)-0833, 2021). A site's number counts its element's sites in the structure's order.", "Our tests had no ²H. Where water or a CH₃, NH₃ or NH₄ group turns, a measured coupling is an average, and can be far smaller.", "The remaining notes are on the crystal's structure and ground state.", "In a crystal of molecules, the gap in r²SCAN+rVV10 was typically 35 to 45% narrower than by G₀W₀ in our tests."], "caution": "Some of these results are doubtful; see the notes after them.", "structure": {"cell": {"a": 6.279, "b": 9.375, "c": 8.829, "beta": 90.4}, "sites": [["C", "2a", 0.0008, 0, 0.3774], ["C", "2a", 0.0572, 0.1475, 0.314], ["C", "2a", 0.1022, 0.145, 0.1437], ["C", "2a", 0.1704, 0.0611, 0.8275], ["C", "2a", 0.1849, 0.899, 0.3867], ["C", "2a", 0.2516, 0.2059, 0.3982], ["C", "2a", 0.2885, 0.9082, 0.0569], ["C", "2a", 0.304, 0.0635, 0.107], ["C", "2a", 0.3361, 0.0216, 0.9444], ["C", "2a", 0.3977, 0.9585, 0.4314], ["C", "2a", 0.4435, 0.1092, 0.3705], ["C", "2a", 0.4951, 0.1079, 0.2011], ["H", "2a", 0.0339, 0.6002, 0.9185], ["H", "2a", 0.042, 0.221, 0.7277], ["H", "2a", 0.0514, 0.5133, 0.5046], ["H", "2a", 0.0782, 0.7184, 0.668], ["H", "2a", 0.1296, 0.4492, 0.6847], ["H", "2a", 0.1207, 0.2556, 0.1065], ["H", "2a", 0.133, 0.8584, 0.0485], ["H", "2a", 0.2195, 0.2123, 0.5195], ["H", "2a", 0.2851, 0.3138, 0.3581], ["H", "2a", 0.4173, 0.8377, 0.0901], ["H", "2a", 0.3715, 0.5366, 0.822], ["H", "2a", 0.3969, 0.9632, 0.5559], ["H", "2a", 0.4181, 0.6505, 0.5675], ["H", "2a", 0.4556, 0.7156, 0.8324], ["H", "2a", 0.4801, 0.3813, 0.6003], ["O", "2a", 0.0564, 0.9742, 0.7651], ["O", "2a", 0.1622, 0.7699, 0.3662], ["O", "2a", 0.1636, 0.2, 0.8007], ["Cl", "2a", 0.407, 0.5296, 0.1382]], "relaxed_in": "r²SCAN+rVV10", "starting_structure": "a measured one from the Crystallography Open Database"}, "values": {"sites": {"C1": {"Vzz_1e21_V_per_m2": 0.55, "asymmetry": 0.92}, "C2": {"Vzz_1e21_V_per_m2": 0.89, "asymmetry": 0.9}, "C3": {"Vzz_1e21_V_per_m2": 0.79, "asymmetry": 0.99}, "C4": {"Vzz_1e21_V_per_m2": 3.54, "asymmetry": 0.79}, "C5": {"Vzz_1e21_V_per_m2": 6.01, "asymmetry": 0.28}, "C6": {"Vzz_1e21_V_per_m2": -0.56, "asymmetry": 0.27}, "C7": {"Vzz_1e21_V_per_m2": 1.81, "asymmetry": 0.21}, "C8": {"Vzz_1e21_V_per_m2": 1.69, "asymmetry": 0.2}, "C9": {"Vzz_1e21_V_per_m2": 4.38, "asymmetry": 0.94}, "C10": {"Vzz_1e21_V_per_m2": -0.59, "asymmetry": 0.62}, "C11": {"Vzz_1e21_V_per_m2": 0.88, "asymmetry": 0.81}, "C12": {"Vzz_1e21_V_per_m2": 0.7, "asymmetry": 0.86}, "H1": {"Vzz_1e21_V_per_m2": 2.68, "asymmetry": 0.04, "isotope": "2H", "quadrupole_coupling_size_MHz": 0.185, "highest_NQR_line_MHz": 0.141}, "H2": {"Vzz_1e21_V_per_m2": 2.22, "asymmetry": 0.14, "isotope": "2H", "quadrupole_coupling_size_MHz": 0.153, "highest_NQR_line_MHz": 0.12}, "H3": {"Vzz_1e21_V_per_m2": 2.57, "asymmetry": 0.0, "isotope": "2H", "quadrupole_coupling_size_MHz": 0.177, "highest_NQR_line_MHz": 0.133}, "H4": {"Vzz_1e21_V_per_m2": 2.73, "asymmetry": 0.0, "isotope": "2H", "quadrupole_coupling_size_MHz": 0.188, "highest_NQR_line_MHz": 0.141}, "H5": {"Vzz_1e21_V_per_m2": 2.76, "asymmetry": 0.04, "isotope": "2H", "quadrupole_coupling_size_MHz": 0.19, "highest_NQR_line_MHz": 0.145}, "H6": {"Vzz_1e21_V_per_m2": 2.69, "asymmetry": 0.01, "isotope": "2H", "quadrupole_coupling_size_MHz": 0.186, "highest_NQR_line_MHz": 0.14}, "H7": {"Vzz_1e21_V_per_m2": 2.86, "asymmetry": 0.06, "isotope": "2H", "quadrupole_coupling_size_MHz": 0.197, "highest_NQR_line_MHz": 0.151}, "H8": {"Vzz_1e21_V_per_m2": 2.78, "asymmetry": 0.0, "isotope": "2H", "quadrupole_coupling_size_MHz": 0.192, "highest_NQR_line_MHz": 0.144}, "H9": {"Vzz_1e21_V_per_m2": 2.72, "asymmetry": 0.0, "isotope": "2H", "quadrupole_coupling_size_MHz": 0.188, "highest_NQR_line_MHz": 0.141}, "H10": {"Vzz_1e21_V_per_m2": 2.85, "asymmetry": 0.05, "isotope": "2H", "quadrupole_coupling_size_MHz": 0.197, "highest_NQR_line_MHz": 0.15}, "H11": {"Vzz_1e21_V_per_m2": 2.76, "asymmetry": 0.03, "isotope": "2H", "quadrupole_coupling_size_MHz": 0.191, "highest_NQR_line_MHz": 0.145}, "H12": {"Vzz_1e21_V_per_m2": 2.66, "asymmetry": 0.01, "isotope": "2H", "quadrupole_coupling_size_MHz": 0.184, "highest_NQR_line_MHz": 0.138}, "H13": {"Vzz_1e21_V_per_m2": 2.65, "asymmetry": 0.01, "isotope": "2H", "quadrupole_coupling_size_MHz": 0.183, "highest_NQR_line_MHz": 0.138}, "H14": {"Vzz_1e21_V_per_m2": 2.68, "asymmetry": 0.02, "isotope": "2H", "quadrupole_coupling_size_MHz": 0.185, "highest_NQR_line_MHz": 0.14}, "H15": {"Vzz_1e21_V_per_m2": 2.74, "asymmetry": 0.03, "isotope": "2H", "quadrupole_coupling_size_MHz": 0.189, "highest_NQR_line_MHz": 0.143}, "O1": {"Vzz_1e21_V_per_m2": -15.3, "asymmetry": 0.06, "isotope": "17O", "quadrupole_coupling_size_MHz": 9.47, "highest_NQR_line_MHz": 2.84}, "O2": {"Vzz_1e21_V_per_m2": -15.9, "asymmetry": 0.09, "isotope": "17O", "quadrupole_coupling_size_MHz": 9.83, "highest_NQR_line_MHz": 2.94}, "O3": {"Vzz_1e21_V_per_m2": 12.4, "asymmetry": 0.25, "isotope": "17O", "quadrupole_coupling_size_MHz": 7.66, "highest_NQR_line_MHz": 2.27}, "Cl": {"Vzz_1e21_V_per_m2": 36.7, "asymmetry": 0.06, "Vzz_axis": "towards a neighbouring C", "isotope": "35Cl", "quadrupole_coupling_size_MHz": 72.5, "highest_NQR_line_MHz": 36.3}}}, "ground_state": {"method": "r²SCAN+rVV10", "program": "dft", "energy_above_hull_meV_per_atom": 169, "magnetic_order": "none"}, "notes_on_the_results": {"notes": ["Among the atoms of Cl, Vzz lies along 2 different directions.", "By Löwdin's projections, Cl's p orbital along the axis of Vzz holds 1.26 electrons, and the two across it 1.95 each on average. These counts move charge from anions to cations, so they compare only between sites with like neighbours, and to about 0.03 electron. In our tests such counts followed large changes of a gradient, but not always those of about 10%.", "Where the asymmetry is near 1, Vzz's sign and axis say little.", "The remaining notes are on the crystal's structure and ground state.", "Its volume ends 7% smaller than in the measured structure from which it began. The calculation leaves out thermal and zero-point expansion."]}, "run_times": {"this_property": ["r²SCAN+rVV10 single point with electric field gradients (62 atoms, 72 k-points): 17 s on 16 vCPUs (AMD EPYC).", "r²SCAN+rVV10 single point (62 atoms, 72 k-points): 54 s on 16 vCPUs (Intel Xeon).", "Together these used 19 vCPU-minutes."]}}